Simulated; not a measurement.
{"formula": "MnPd4Ag3", "space_group": "I4/mmm", "property": "magnetocrystalline anisotropy and orbital moments", "method": {"name": "r²SCAN with spin–orbit coupling, in the projected form, by second variation, summed by tetrahedra", "program": "dft", "known_error": "On 20 ferromagnetic metals in our tests, given their measured structures and orders, it had the measured easy direction for 16 and the anisotropy constant within a factor of two for 10, but another order can reverse its sign. r²SCAN has no unique form for spins that can tilt. On 60 random magnets with small cells, in the DFT code but with smearing, older PAW data and coarser k-meshes, the spin–orbit part in its multicollinear form, which we trust less, differed from the projected form's by a median of 21%, and had the other sign for 6. In the projected form, second variation came within 10% of self-consistent runs for 56 of the 58 of those that had both."}, "notes": ["The anisotropy is for 0 K, and includes the dipolar energy. We haven't tested the orbital moments against measurements.", "An element's sites are numbered as they come in the structure.", "The remaining notes are on the crystal's structure and ground state.", "r²SCAN can give a metal moments that are too large, or that the real one lacks, and can choose the wrong order."], "caution": "Some of these results are doubtful; see the notes after them.", "structure": {"cell": {"a": 4.093, "c": 15.056}, "sites": [["Mn", "2a", 0, 0, 0], ["Pd", "8g", 0, 0.5, 0.1208], ["Ag", "2b", 0, 0, 0.5], ["Ag", "4e", 0, 0, 0.2503]], "relaxed_in": "r²SCAN", "starting_structure": "a calculated one from the Alexandria database"}, "values": {"anisotropy_constant_MJ_per_m3": -0.07, "anisotropy_energy_meV_per_magnetic_atom": -0.055, "easy_plane_at_right_angles_to": "c", "direction_is_clear_of_the_k_point_error": true, "field_that_turns_it_out_of_the_plane_T": 0.4, "spin_magnetisation_T": 0.44, "orbital_moments_μB": {"spins along c": {"Mn": 0.013, "Pd": 0.009, "Ag1": 0.003}, "spins along a": {"Mn": 0.016, "Pd": 0.008, "Ag1": 0.004}}}, "ground_state": {"method": "r²SCAN", "program": "dft", "energy_above_hull_meV_per_atom": 29, "magnetic_order": "ferromagnetic"}, "notes_on_the_results": {"notes": ["Spin–orbit coupling is added to the collinear state by second variation. In r²SCAN the spin moments within atomic spheres are Mn 4.24, Pd 0.10 μB.", "The spins lie in the plane at right angles to c. Along c they cost 0.055 meV per magnetic atom more, so K = −0.070 MJ/m³, to within about 0.006 from the k-points and how they are summed.", "In meV per magnetic atom, the energy along a less that along c is made of −0.009 from spin–orbit coupling in second variation with smearing, +0.000 from removing the smearing and −0.046 from the dipolar fields between the atoms (without a sample's shape). Half the change in each element's spin–orbit energy is Mn −0.106, Pd +0.102, Ag −0.011. That splits what two elements cause together equally between them, and would add up to the first part if second order were exact.", "Orbital moments are means over a site's atoms, projected on orthogonalised (Löwdin) atomic orbitals, in second variation, and positive where parallel to the atom's spin.", "As a magnet it has no easy axis, and so no magnetic hardness.", "The elements' parts nearly cancel, so second variation may be far off a self-consistent result.", "The dipolar part is summed over the spin density of the run without spin–orbit coupling. It leaves out each atom's field on itself, taking an atom to be all the points that lie nearest to it. With touching spheres as the atoms, it would be −0.047 meV per magnetic atom, in place of −0.046.", "In its projected form, r²SCAN sees the spin density only along the direction that is being tested, so a tilt of the spins away from that direction has no exchange field.", "By the DFT code's own check, second variation's spin–orbit part may be off even in sign, through terms of higher order in the coupling or too coarse a k-mesh.", "The finest k-mesh has 3,888 points. The directions' energies are summed on it by tetrahedra, which have no smearing but converge more slowly with the k-mesh. The density, the spin and orbital moments and the elements' shares have a Gaussian smearing of 0.1 eV. The PAW data and the cutoff, of 528 eV, are the defaults of the DFT code."]}, "run_times": {"this_property": ["r²SCAN single point (8 atoms, 486 k-points, spin-polarised): 28 s on 4 vCPUs (Intel Xeon).", "NumPy and SciPy, dipolar sum over the spin density: 5 s on 4 vCPUs (Intel Xeon).", "r²SCAN single point with force-theorem magnetic anisotropy, continued from the converged state (8 atoms, 486 k-points, 3,888-point k-mesh for the non-self-consistent bands, spin-polarised): 6.6 min on 4 vCPUs (Intel Xeon).", "Together these used 29 vCPU-minutes."]}}